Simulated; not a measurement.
{"formula": "SnGeS3", "space_group": "P2_1/c", "property": "relaxed structure and ground state", "method": {"name": "revPBE", "program": "dft", "in_general": "The crystal is relaxed with density functional theory in a plane-wave PAW code, using revPBE, a GGA functional, with spin. DFT starts from a learned potential's guess (PET-MAD or PET-OMat) where that lies near the starting structure, and from the starting structure too where the guess goes far. A few collinear magnetic orders are tried wherever a moment survives, and the relaxation keeps the starting symmetry unless such an order lowers it. All this is at 0 K, for perfectly ordered crystals, without zero-point energy, spin–orbit coupling, a Hubbard U or long-range dispersion forces."}, "caution": "Some of these results are doubtful; see the notes after them.", "values": {"volume_Å3_per_atom": 37.35, "density_g_per_cm3": 2.56, "formation_energy_eV_per_atom": -0.376, "band_gap_eV": 1.95, "least_direct_gap_eV": 1.97, "magnetic_order": "none"}, "structure": {"cell": {"a": 9.801, "b": 11.146, "c": 6.995, "beta": 102.17}, "sites": [["Sn", "4e", 0.0985, 0.0533, 0.2713], ["Ge", "4e", 0.2309, 0.7245, 0.4587], ["S", "4e", 0.0379, 0.6633, 0.8963], ["S", "4e", 0.1628, 0.5308, 0.4173], ["S", "4e", 0.621, 0.238, 0.7443]], "relaxed_in": "revPBE", "starting_structure": "a measured one from the Crystallography Open Database", "before_relaxation": {"space_group": "P2_1/c", "cell": {"a": 7.27, "b": 10.197, "c": 6.846, "beta": 105.34}, "sites": [["Sn", "4e", 0.1247, 0.0815, 0.2738], ["Ge", "4e", 0.3189, 0.7084, 0.4967], ["S", "4e", 0.0519, 0.6783, 0.9191], ["S", "4e", 0.2241, 0.5054, 0.4132], ["S", "4e", 0.4874, 0.2158, 0.6856]]}}, "measured": ["The calculation began from the structure of COD 9005509 (Sejkora et al., European Journal of Mineralogy, 2001, doi:10.1127/0935-1221/2001/0013-0791)."], "notes_on_the_results": {"notes": ["Relaxed SnGeS₃: space group P2_1/c, 20 atoms in the primitive cell, 37.35 Å³ per atom, 2.56 g/cm³", "Neighbours: Sn has 4 S at 2.63 to 3.16 Å [SnS₄, all to one side, with angles of 80 to 167°; 1 more S at 3.53 Å]. Ge has 4 S (1 at 2.23, 1 at 2.26 and 2 at 2.27 Å) [GeS₄ tetrahedron, angles 101 to 120°]. S1 has 1 Ge at 2.23 Å and 2 Sn at 2.68 and 3.16 Å. S2 has 1 Ge at 2.26 Å and 2 Sn at 2.63 and 2.84 Å. S3 has 2 Ge at 2.27 Å (102° apart). The shortest Ge–Ge distance is 3.54 Å and Sn–Ge 3.80 Å.", "The strongest bonds, judged by their lengths, form layers, and the shortest contact between those is S–S at 5.63 Å.", "DFT ends in this structure both from the starting structure and from a learned potential's guess.", "Formation energy: −0.376 eV per atom, from grey Sn (space group Fd-3m), Ge (space group Fd-3m) and orthorhombic S₈ (space group Fddd).", "Magnetism: no moments survive from a start with parallel spins.", "Band gap (revPBE): 1.95 eV, indirect, from the zone-boundary point k = (0.5, 0, 0) to Γ. The least direct gap is 1.97 eV, at the zone-boundary point k = (0.5, 0, 0). Here k is in the reciprocal axes of the conventional cell."], "on_the_method": {"caveats": ["Its layers, chains or molecules are all but unbound in this functional, so its volume probably depends on where the relaxation stopped."]}}, "run_times": {"this_calculation": ["revPBE single point, 2 runs (20 atoms, 20 k-points, spin-polarised): 22 s each on 4 vCPUs (AMD EPYC).", "revPBE relaxation, 2 runs (20 atoms): 7 s (60 k-points, 2 steps) and 17 s (20 k-points, 18 steps) on 16 vCPUs (AMD EPYC).", "revPBE relaxation, 4 runs (20 atoms, 12 k-points): from 8 s (2 steps) to 39 s (12 steps) on 4 vCPUs (AMD EPYC), summing to 89 s.", "revPBE single point with band energies (20 atoms, 12 k-points, bands at 50 k-points): 12 s on 16 vCPUs (AMD EPYC).", "revPBE single point with band energies, 4 runs (20 atoms, 12 k-points): from 11 s to 12 s (both of those: bands at 10 k-points) on 4 vCPUs (AMD EPYC), summing to 46 s.", "Together these used 22 vCPU-minutes."]}}